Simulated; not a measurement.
{"formula": "Hf6TaIn5", "space_group": "Cmmm", "property": "Bader charges", "method": {"name": "r²SCAN, with Bader's analysis of the density", "program": "our DFT code", "known_error": "In our tests on over 100 crystals, our DFT code's and VASP's mean charges of an element differed by 0.01 e in the median, and by about 0.3 e at most, in perchlorates, where our DFT code's match a calculation with all the electrons."}, "notes": ["Sites are numbered by element in the order of the structure's list, and are given only where an element's atoms differ by 0.05 e or more.", "A Bader charge is not an oxidation state: in a salt it's usually smaller, and in an alloy it also counts how the atoms share the space.", "Our own script averages the atoms' charges, and gives any maximum of the density on a bond between two like atoms of a non-metal or metalloid to those atoms.", "Electrons between the atoms, as in an electride, count as an atom's unless the density has a maximum there.", "The values leave out spin–orbit coupling."], "structure": {"cell": {"a": 4.406, "b": 13.556, "c": 8.505}, "sites": [["Hf", "4k", 0, 0, 0.2392], ["Hf", "8n", 0, 0.3355, 0.2414], ["Ta", "2b", 0.5, 0, 0], ["In", "2c", 0.5, 0, 0.5], ["In", "4i", 0, 0.162, 0], ["In", "4j", 0, 0.168, 0.5]], "relaxed_in": "r²SCAN", "starting_structure": "a calculated one from the Alexandria database"}, "values": {"mean_charges_e": {"Hf": 0.82, "Ta": -0.6, "In": -0.86}, "charges_of_unlike_sites_e": {"In1": -0.77, "In2": -0.89, "In3": -0.88}, "mean_basin_volumes_Å3": {"Hf": 18.2, "Ta": 22.9, "In": 24.4}}, "ground_state": {"method": "r²SCAN", "program": "our DFT code", "energy_above_hull_meV_per_atom": 28, "magnetic_order": "none"}, "run_times": {"this_property": ["Our DFT code, r²SCAN single point with Bader charges (12 atoms, 400 k-points): 21 s on 16 vCPUs (AMD EPYC)."]}}